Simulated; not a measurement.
{"film": "amorphous InGaZnO₄", "defect": "one added H", "method": "Plane-wave PAW DFT in VASP 6.6.1, with the potentials In_d, Ga_d_GW, Zn, O and H, at 450 eV, in a periodic amorphous cell of about 72 metal atoms, made self-consistent at the one k-point (¼, ¼, ¼). Each run begins with a rough one in PBEsol, which in a charged cell gives a BRMIX warning, as it starts from neutral atoms. Every run is a single point at a structure that r²SCAN relaxed in our DFT code, in a cell that a learned potential had quenched. A defect's structure is a minimum from a search about one site. It needn't be the lowest there, nor its charge the stable one. The cell has one defect for about 100 O, and a uniform background cancels any charge. Its O are matched to the perfect film's by the least movement, which also names any vacant site, and a distance from the defect is from the nearest of that site and its H. r²SCAN and LAK are meta-GGAs, and HSE06 is a screened hybrid. A quadrupole coupling, as NMR sees it, is C_Q = eQV_zz/h, where V_zz is the largest principal value in size of the electric field gradient at the nucleus, with the atoms at rest and no spin. η is that tensor's asymmetry, from 0 to 1, and near 1 the sign of C_Q means little. Q is 2.85783 for ²H, −25.58 for ¹⁷O, 772 for ¹¹⁵In, 107 for ⁷¹Ga and 122 for ⁶⁷Zn, in mb (Pyykkö, Mol. Phys. 116, 1328, 2018), the last good to 8%. The cores are frozen, so their polarisation is left out. The atoms described are any H, any hydroxyl's O, the nearest metal to any H on metal and, where electrons are trapped, the nearby metal or pair of metals whose spheres gain most s electrons in r²SCAN. Beside an H, those must also match the metals that hold the electrons in our DFT code. If that leaves no O or no metal, the most changed one is added, which is that within 4 Å whose 1s level the defect moves most, up or down. In, Ga and Zn count as bonded to O within 2.65, 2.35 and 2.5 Å, and to H within 2.45, 2.2 and 2.25, and H to O within 1.3.", "film's_making": "The film is modelled by 8 cubic, periodic and stoichiometric cells of 168 atoms, with no surface and no hydrogen of their own. A learned potential cooled each from a melt, at 10 K/ps from 1,900 to 700 K, at no pressure. r²SCAN relaxed the cells to zero pressure, though a cube keeps a shear stress of about 1 GPa, and aged them: it put a vacancy (neutral, and +2) or a proton at each O, or a hydride beside each metal atom, relaxed, undid that and relaxed again, and kept any form that was over 0.04 eV lower with no O–O or metal–metal bond. A wider search can still find lower ones. A sputtered or ALD film isn't made so, and its structure may differ.", "known_errors": "Against PySCF's r²SCAN with all electrons in 11 small molecules, the gradients at In, Ga and Zn were on average 10 to 12% too small with the usual potentials, and 2 to 4% with semicore ones, which free the next s and p shells. With either they were about 4% too small at O, and 3% too large at H. In four cells of amorphous InGaZnO₄, semicore potentials raised In's by 10%, Ga's by 9% and Zn's by 4%. No value here is corrected for that. In five defects' cells with the usual potentials, a cutoff of 600 eV or four k-points moved an element's in r²SCAN by under 1% on average. No larger cell was tried, and no second code has repeated a film.", "lab_check": "Against seven measured couplings of Zn, Ga and O in crystalline oxides and hydroxides, r²SCAN's median miss was 20%, which misses our bar of 15%, LAK's 20% and HSE06's 18%. r²SCAN's were 20 to 26% too small at three Ga, 43% at the one Zn, and up to 17% too large at three O. With semicore potentials, which we tried afterwards, its median miss was 18%. We found none at In or H, or in a film.", "series": "Quadrupole couplings: added H atoms in amorphous InGaZnO₄", "cell": {"name": "cell 4, site 102", "atoms_with_no_defect": "In24 Ga24 Zn24 O96", "side_Å": 12.96, "film's_density_g/cm³": 5.84}, "charge": "−1", "hydrogen_is": "H on metal", "atoms_within_4_Å_of_the_defect_or_described_below,_by_their_numbers_in_this_cell,_xyz_in_Å": "H 168: 0.00 0.00 0.00; Zn 52: -1.59 0.66 -0.02; Zn 60: 1.03 1.43 -0.44; O 81: -0.61 2.41 -0.12; O 103: 1.14 0.52 -2.33; O 102: -2.27 -0.51 1.46; O 104: -1.89 -0.78 -2.15; O 151: 2.61 -1.23 -0.71; Ga 24: -1.40 -2.17 1.46; Ga 43: -0.52 0.21 -2.96; O 124: -0.17 -1.45 2.63; O 76: -0.51 -3.03 0.10; Zn 51: 1.41 -2.76 -0.60; O 143: 2.86 1.43 0.70; Zn 69: -1.85 -2.61 -1.38; Ga 30: -1.33 -0.04 3.23; O 72: -3.12 1.46 -0.98; Ga 33: 2.69 -0.41 -2.42; Ga 37: 3.62 -0.30 0.50; O 135: -0.03 1.24 3.46; O 129: -0.88 2.08 -3.17; O 106: 1.96 3.04 -1.52; O 121: 0.94 -2.95 -2.47", "about_this_form": ["A wider search in r²SCAN has since found a lower form at this site and charge.", "This form came from a search for H on metal, which usually isn't the lowest at this charge: in r²SCAN a hydroxyl beside a metal–metal bond is often lower."], "nuclei": [{"nucleus": "²H of atom 168", "is": "an H on metal", "neighbours_(and_how_many_O_each_metal_has)": "Zn at 1.72 Å (3 O), Zn at 1.82 Å (4 O); nearest O at 2.49 and 2.65 Å", "C_Q_MHz": {"r²SCAN": -0.032, "LAK": -0.033, "HSE06": -0.033}, "η": {"r²SCAN": 0.84, "LAK": 0.85, "HSE06": 0.86}}, {"nucleus": "¹⁷O of atom 81", "is": "the most changed O within 4 Å", "neighbours_(and_how_many_O_each_metal_has)": "Ga at 1.81 Å (4 O), Zn at 1.94 Å (4 O), Zn at 2.01 Å (3 O), Zn at 2.46 Å (5 O)", "from_the_defect_Å": 2.49, "in_the_perfect_film": "Ga at 1.86 Å (4 O), Zn at 1.89 Å (4 O), Zn at 1.96 Å (4 O)", "moved_from_there_Å": 0.43, "in_the_perfect_film_in_r²SCAN": {"C_Q_MHz": 5.52, "η": 0.4}, "C_Q_MHz": {"r²SCAN": 3.21, "LAK": 2.94, "HSE06": 3.34}, "η": {"r²SCAN": 0.88, "LAK": 0.89, "HSE06": 0.93}}, {"nucleus": "⁶⁷Zn of atom 52", "is": "the nearest metal to an H on metal", "neighbours": "O at 1.97, 2.00 and 2.01 Å; H at 1.72 Å; nearest metal Zn at 2.77 Å", "from_the_defect_Å": 1.72, "in_the_perfect_film": "O at 1.94, 1.95, 1.96 and 2.06 Å; nearest metal Ga at 3.07 Å", "moved_from_there_Å": 0.32, "in_the_perfect_film_in_r²SCAN": {"C_Q_MHz": 19.1, "η": 0.53}, "C_Q_MHz": {"r²SCAN": 31.3, "LAK": 32.1, "HSE06": 32.0}, "η": {"r²SCAN": 0.34, "LAK": 0.35, "HSE06": 0.36}}], "other_atoms_within_4_Å": {"columns": "the atom (and its neighbours), its distance from the defect in Å, C_Q in MHz in the perfect film in r²SCAN, the same here in r²SCAN, LAK and HSE06, and η here in r²SCAN", "rows": ["Zn 60 (4 O and 1 H, was 4 O) 1.82 -17.7 13.1 13.4 13.8 0.49", "O 103 (Ga2Zn) 2.65 5.75 4.85 4.64 4.98 0.72", "O 102 (Ga2Zn2) 2.75 2.30 1.85 1.74 1.93 0.76", "O 104 (Ga2Zn2, was GaZn2) 2.97 3.31 -3.39 -3.28 -3.49 0.25", "O 151 (Ga2Zn) 2.97 6.09 6.24 5.85 6.38 0.02", "Ga 24 (4 O) 2.97 15.5 13.9 14.0 14.4 0.87", "Ga 43 (4 O) 3.01 22.3 -22.9 -22.9 -23.9 0.78", "O 124 (Ga2Zn) 3.01 3.70 4.05 3.76 4.18 0.24", "O 76 (InGaZn2) 3.08 -2.79 -2.80 -2.59 -2.95 0.95", "Zn 51 (4 O) 3.15 17.1 15.7 16.0 16.3 0.51", "O 143 (InGaZn2) 3.28 3.36 -3.11 -2.88 -3.31 0.99", "Zn 69 (4 O) 3.48 -19.4 -19.1 -19.2 -19.8 0.53", "Ga 30 (5 O) 3.49 15.3 12.6 12.8 13.1 0.73", "O 72 (GaZn2, was InGaZn2) 3.58 -2.15 -2.42 -2.31 -2.53 0.91", "Ga 33 (4 O) 3.65 -24.3 -21.3 -21.3 -22.1 0.20", "Ga 37 (4 O) 3.67 -12.5 -11.9 -11.9 -12.6 0.18", "O 135 (InGaZn) 3.67 4.71 4.64 4.25 4.83 0.30", "O 129 (InGaZn2) 3.90 1.52 -1.48 -1.45 -1.53 0.92", "O 106 (GaZn3) 3.92 2.28 3.07 2.90 3.19 0.57", "O 121 (InGaZn) 3.96 3.32 3.37 3.08 3.56 0.37"]}, "run_times": ["r²SCAN ground state, with core levels and field gradients, in VASP, 2 runs (168 to 169 atoms): 743 to 1,881 s each on 16 vCPUs (AMD EPYC, Intel Xeon).", "LAK ground state, with core levels and field gradients, in VASP (169 atoms): 770 s on 16 vCPUs (AMD EPYC).", "HSE06 ground state, with core levels and field gradients, in VASP (169 atoms): 2,906 s on 16 vCPUs (AMD EPYC)."]}